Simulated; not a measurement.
{"formula": "K7CaY2B15O30", "space_group": "R32", "property": "band gap", "method": {"name": "HSE06, without phonons or spin–orbit coupling, but for the values that name the coupling", "program": "dft"}, "notes": ["Coordinates of k are in the reciprocal axes of the conventional cell."], "values": {"band_gap_eV": 6.15, "gap_type": "indirect, but nearly direct", "valence_top_at": "zone-boundary point k = (0.5, 0.5, 0)", "conduction_bottom_at": "Γ", "least_direct_gap_eV": 6.17, "least_direct_gap_at": "Γ", "band_gap_with_spin_orbit_eV": 6.15}, "structure": {"cell": {"a": 13.296, "c": 14.939}, "sites": [["K", "3a", 0, 0, 0], ["K", "9d", 0.4924, 0, 0], ["K", "9e", 0.4657, 0, 0.5], ["Ca", "3b", 0, 0, 0.5], ["Y", "6c", 0, 0, 0.2785], ["B", "9d", 0.7505, 0, 0], ["B", "18f", 0.0804, 0.5578, 0.2748], ["B", "18f", 0.0963, 0.8687, 0.1382], ["O", "18f", 0.0041, 0.8178, 0.0797], ["O", "18f", 0.0096, 0.4899, 0.204], ["O", "18f", 0.0321, 0.5951, 0.3394], ["O", "18f", 0.0589, 0.1425, 0.6129], ["O", "18f", 0.0578, 0.1628, 0.2027]], "relaxed_in": "r²SCAN", "starting_structure": "a measured one from the Crystallography Open Database"}, "ground_state": {"method": "r²SCAN", "program": "dft", "energy_above_hull_meV_per_atom": 2, "band_gap_eV": 5.02, "magnetic_order": "none"}, "notes_on_the_results": {"notes": ["Spin–orbit coupling doesn't change the gap in r²SCAN on this structure, and so is taken not to change HSE06's."], "on_the_method": {"known_error": "In our tests on 19 crystals other than halides to which it gave over 6 eV, HSE06 missed the measured gap, mostly an edge of absorption, by 0.65 eV on average, and was usually too narrow."}}, "run_times": {"this_property": ["HSE06 single point (55 atoms, 2×2×2 k-mesh): 25 s on 16 vCPUs (AMD EPYC).", "r²SCAN+SOC single point with band energies (55 atoms, 3×3×3 k-mesh, with a search for the band edges over many further k-points): 2.8 min on 16 vCPUs (AMD EPYC).", "Together these used 52 vCPU-minutes.", "Of these, the runs added for a study of the band edges with spin–orbit coupling (methods run: r²SCAN+SOC) used 45 vCPU-minutes.", "A calculation may also rest on runs that weren't added for it."]}}